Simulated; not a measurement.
{"formula": "La4Cu6MnS10", "space_group": "P-1", "property": "an insulator's band gap by Slater's half-occupation idea, a semilocal stand-in for GW", "method": {"name": "the DFT-1/2 method, starting from the crystal as relaxed in r²SCAN", "program": "VASP 6.6.1; Quantum ESPRESSO 7.5 for the free atoms' tabulated potentials", "run_in": "PBEsol-1/2", "in_general": "Ferreira, Marques and Teles's method (2008) adds to PBEsol the change in an atom's potential on losing half an electron, cut off to give the widest gap. It is self-consistent, without spin–orbit coupling. Against Tran and Blaha's measured gaps (2017), ours average 0.3 eV too wide for 32 semiconductors (at worst 1.0), and too narrow for five wide-gap oxides (0.5), seven wide-gap halides (1.0), and copper(I) oxide and halides (0.9). Quantum ESPRESSO's atomic code gives that change in the potential, and VASP the levels. Our own scripts trim the change, add it to the PAW data, choose the shells and radii, and find the band edges.", "caveats": ["The method is poor for magnets. In our tests the gaps of Fe₂O₃, MnO and NiO lay 0.6, 1.6 and 3.3 eV under the measured ones, Cr₂O₃'s wasn't widened, and CoO's and EuO's stayed closed. Both spins have the same correction here, but Doumont, Tran and Blaha (2019) did little better on the first five with one that depends on the spin. It can also err the other way: ferromagnetic GdN got a least direct gap of 1.9 eV, for a measured optical gap of 0.9 (Trodahl et al., 2007).", "Its base functional and its rule for d shells were kept here partly because the alternatives overshot measured gaps further, and this crystal may have been among those compared."]}, "notes": ["The method is poor for magnets. In our tests the gaps of Fe₂O₃, MnO and NiO lay 0.6, 1.6 and 3.3 eV under the measured ones, Cr₂O₃'s wasn't widened, and CoO's and EuO's stayed closed. Both spins have the same correction here, but Doumont, Tran and Blaha (2019) did little better on the first five with one that depends on the spin. It can also err the other way: ferromagnetic GdN got a least direct gap of 1.9 eV, for a measured optical gap of 0.9 (Trodahl et al., 2007)."], "caution": "Some of these results are doubtful; see the notes after them.", "structure": {"cell": {"a": 6.604, "b": 7.301, "c": 8.822, "alpha": 83.56, "beta": 74.3, "gamma": 89.86}, "sites": [["La", "2i", 0.2234, 0.426, 0.6722], ["La", "2i", 0.4421, 0.0899, 0.2523], ["Cu", "2i", 0.057, 0.8391, 0.5492], ["Cu", "2i", 0.1671, 0.4041, 0.0734], ["Cu", "2i", 0.2764, 0.7039, 0.1543], ["Mn", "1a", 0, 0, 0], ["S", "2i", 0.0293, 0.9142, 0.283], ["S", "2i", 0.1802, 0.4069, 0.3315], ["S", "2i", 0.1804, 0.6924, 0.9187], ["S", "2i", 0.372, 0.2056, 0.9258], ["S", "2i", 0.41, 0.7707, 0.4997]], "relaxed_in": "r²SCAN", "starting_structure": "a measured one from the Crystallography Open Database"}, "values": {"band_gap_in_PBEsol-1/2_in_eV": 2.15, "excess_of_the_least_direct_gap_over_the_band_gap_in_PBEsol-1/2_in_eV": 0.01}, "notes_on_the_results": {"notes": ["Band gap in PBEsol-1/2, by VASP, on the structure and in the magnetic order that r²SCAN gave: 2.15 eV, indirect. The least direct gap is 2.16 eV. That is in the zone of the magnetic cell, which is twice as large as the crystal's primitive cell and folds its bands.", "In plain PBEsol, the valence top's projection on the atoms' orbitals is 43% Cu d, 37% S p and 13% Mn d. Mn 3d held at least a quarter of the top at a later stage, once another shell had been corrected. Half an electron was taken from each of Cu 3d, S 3p and Mn 3d.", "The radii were scanned on a coarser k-mesh, where plain PBEsol gives a gap of 1.20 eV. Each shell was scanned with the other kept shells corrected. With Cu 3d's potential cut off at 1.39, 1.62 and 1.90 Å, the gap is 2.17, 2.18 and 2.17 eV, against 1.70 without it, so 1.59 Å was taken, at the peak of a curve through those. With S 3p's potential cut off at 1.78, 2.08 and 2.44 Å, the gap is 2.15, 2.17 and 1.98 eV, against 1.32 without it, so 1.96 Å was taken, at the peak of a curve through those. With Mn 3d's potential cut off at 0.48, 0.56 and 0.66 Å, the gap is 2.17, 2.18 and 2.16 eV, against 2.09 without it, so 0.54 Å was taken, at the peak of a curve through those.", "With the correction, the projection is 42% Mn d, 28% S p and 23% Cu d at the valence top, and 74% Mn d at the conduction bottom. Both edges have much Mn d in them. The correction lowers all of a shell's orbitals alike, so the method is unreliable for such a gap.", "Band gap in r²SCAN itself, by our DFT code in the ground state: 1.73 eV, direct.", "Moments within atomic spheres in PBEsol-1/2: Mn 4.35 μB (r²SCAN has 4.34)."], "on_the_method": {"caveats": ["With the correction, the projection is 42% Mn d, 28% S p and 23% Cu d at the valence top, and 74% Mn d at the conduction bottom. Both edges have much Mn d in them. The correction lowers all of a shell's orbitals alike, so the method is unreliable for such a gap."]}}, "run_times": {"this_calculation": ["VASP, PBEsol-1/2 ground state and band-edge search, with the coarser runs that choose the correction (42 atoms, 18 k-points, spin-polarised): 8.4 h on 60 vCPUs (AMD EPYC)."]}}